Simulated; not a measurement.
{"formula": "Pd3Pt", "space_group": "P-6m2", "property": "band gap", "method": {"name": "HSE06, without phonons or spin–orbit coupling", "program": "dft", "known_error": "In our tests HSE06 closed several narrow gaps, of up to 0.3 eV, and an optical one of 0.75 eV. A zero can also be false where the real crystal has a lower symmetry."}, "notes": ["The remaining notes are on the crystal's structure and ground state.", "The magnetic orders were compared without spin–orbit coupling, which is strong on Pt, and can change which is lowest."], "caution": "The crystal's structure or ground state is in some doubt; see the notes after the results.", "structure": {"cell": {"a": 2.759, "c": 9.146}, "sites": [["Pd", "1a", 0, 0, 0], ["Pd", "2h", "1/3", "2/3", 0.2484], ["Pt", "1f", "2/3", "1/3", 0.5]], "relaxed_in": "r²SCAN", "starting_structure": "a calculated one from the Alexandria database"}, "values": {"band_gap_eV": 0.0}, "ground_state": {"method": "r²SCAN", "program": "dft", "energy_above_hull_meV_per_atom": 24, "band_gap_eV": 0.0, "band_gap_with_spin_orbit_eV": 0.0, "magnetic_order": "ferromagnetic"}, "notes_on_the_results": {"notes": ["Neither spin has a gap at the Fermi level in HSE06.", "The remaining notes are on the crystal's structure and ground state.", "The crystal lies 24 meV per atom above another structure of this formula, one built by analogy with a form of LiPd₃, in space group Cmmm.", "DFT often gives a metal weak moments that the real one lacks, so this one's may not be real."]}, "run_times": {"this_property": ["HSE06 single point with band energies (4 atoms, 300 k-points, bands at 6 k-points, spin-polarised): 59 s on 16 vCPUs (Intel Xeon).", "HSE06 single point (4 atoms, 300 k-points, spin-polarised): 18 s on 16 vCPUs (Intel Xeon).", "Together these used 21 vCPU-minutes."]}}